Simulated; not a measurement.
{"formula": "MgGeN2", "space_group": "I-42d", "property": "point defect", "of": {"defect": "O on N's site"}, "method": {"name": "r²SCAN supercell at one k-point, searched from several starting structures in PBEsol, corrected for its size, and set against HSE06's band edges", "program": "VASP 6.6.1, with our DFT code for the band edges and the permittivity, and pydefect 0.10.1 for the correction"}, "notes": ["Charges from +1 to −1 were calculated, in a supercell of 80 atoms whose images lie 9.8 Å apart. There, at one mean-value k-point, away from Γ, VASP relaxed eleven defect structures with PBEsol, and then, with r²SCAN, the best at each charge that the defect held. A relaxation stops, often at its first step in the second functional, once it is predicted to gain under 4 meV more in the first or 8 meV in the second, and that gain is counted. One that runs out of steps may have up to 50 meV left. The size correction (after Kumagai and Oba) uses a static permittivity of 8.3 to 9.7 by axis.", "The remaining notes are on the crystal's structure and ground state.", "The gap in r²SCAN is typically 20 to 30% too narrow, by our tests."], "caution": "Some of these results are doubtful; see the notes after them.", "values": {"host_band_gap_eV": 3.96, "stable_charges": [1, 0], "further_charges_may_be_stable": true, "transition_levels": [{"charges": "+1/0", "above_valence_band_eV": null, "below_conduction_band_eV": null}], "formation_energy_with_fermi_level_at_valence_band_top_eV": {"+1": -0.62, "0": null, "-1": 6.99}, "formation_energy_with_fermi_level_in_mid_gap_eV": 1.36, "growth_for_these_energies": {"chemical_potentials_from_elements_at_0_K_eV": {"O": -5.06, "N": -0.97}, "in_equilibrium_with": ["elemental Ge", "solid Mg₃N₂ from the Materials Project", "solid MgO from the Materials Project"]}, "unpaired_electrons": {"+1": 0, "0": 1}}, "structure": {"cell": {"a": 4.681, "c": 8.559}, "sites": [["Mg", "4a", 0, 0, 0], ["Ge", "4b", 0, 0, 0.5], ["N", "8d", 0.2889, 0.25, 0.125]], "relaxed_in": "r²SCAN", "starting_structure": "a calculated one from the Alexandria database"}, "ground_state": {"method": "r²SCAN", "program": "our DFT code", "energy_above_hull_meV_per_atom": 27, "magnetic_order": "none"}, "notes_on_the_results": {"notes": ["Aligned by the mean electrostatic potential, HSE06's valence-band top lies 0.58 eV below r²SCAN's, and its conduction-band bottom 0.17 eV above r²SCAN's, whose gap is 3.21 eV with the supercell's settings. Unless it is said below, a deep level stays put while those edges move, so its depth changes by that edge's shift.", "It isn't known whether the defect can turn negative.", "At a charge of +1, it has 2 Ge at 1.96 Å and 2 Mg at 2.10 Å, where N had 2 Ge at 1.87 Å and 2 Mg at 2.08 Å. At a charge of 0 the defect has the localised electron. 37% of its orbital is on one Ge, with 18% on one O and 30% in all on three N nearby. The Ge's 3 bonds to N, of 1.85 Å, lengthen by 0.06 Å, and its bond to O, of 1.96 Å, lengthens by 0.45 Å.", "At a charge of −1 it or the atoms near it can rearrange, but the best such structure that was found misses being stable by 0.17 eV where it comes nearest: it has 1 Ge at 1.77 Å and 2 Mg at 1.91 to 1.96 Å, where N had 2 Ge at 1.87 Å and 2 Mg at 2.08 Å (of which 1 Ge is now 2.73 Å away), and lies 0.9 Å off the site.", "By these energies the crystal can't form from N₂ at 1000 K and 1 bar (−1.03 eV for N), so the growth that needs the least of that gas is taken, whether or not it is the best.", "The following capture's numbers are only for information, and aren't settled, since the energy of one of its two charges isn't. At a charge of 0 the defect can capture a hole from the valence-band top, which frees 3.48 eV. The atoms then move, by 2.5 amu^½ Å in mass-weighted distance, and give 1.41 eV to phonons, so the emission peaks at 2.08 eV. Of that relaxation, 0.18 eV is the correction for the cell's size, mostly for the ions' polarisation beyond it. The motion and its forces are only those within the cell. By the forces that set off that motion, the phonons' mean energy is 56 meV, and so the Huang–Rhys factor is 25. That makes the band 0.66 eV wide at half its height in the cold, and 0.74 eV at 300 K. The two states' parabolas cross 0.76 eV up, which is the classical barrier to capture without light. Any error in HSE06's gap passes into these energies.", "At a charge of 0 the electron is loosely trapped. In our tests such ones came out up to 1.1 eV deeper than in HSE06, so that charge's energy and levels aren't settled.", "These numbers aren't settled, and are only for information. With the Fermi level at the valence-band top, the formation energy came out at 2.86 eV at a charge of 0. A localised carrier's energy is from an orbital of the distorted cell without it, and moves with its band edge from r²SCAN to HSE06. Counted from the valence-band top, the runs put the level (+1/0) at 3.48 eV.", "With the Fermi level less than 0.62 eV above the valence-band top its energy is below zero, so it would form until it had pushed the Fermi level back.", "Only the nearest neighbours are listed, so longer bonds may be left out. HSE06 often makes so wide a gap too narrow, by a few tenths of an eV or, in the widest, by over 2 eV, so levels may lie further from one edge or both than is given, and one just inside the true gap may be missed. The edges' error also passes into the formation energies of charged states, and of those with a shallow or localised carrier.", "The remaining notes are on the crystal's structure and ground state.", "The crystal lies 27 meV per atom above another structure of this formula, one from the Materials Project in space group Pna2_1."], "on_the_method": {"known_error": "Twenty donors' levels were 0.15 eV from measured ones on average, but the seven deeper than 0.1 eV were 0.4 off and the worst 1.4; formation energies were 0.5 eV off for Schottky and Frenkel pairs, nearly all in halides, and a like calculation of neutral oxygen vacancies was 0.8 eV off."}}, "run_times": {"this_property": ["Our DFT code, r²SCAN single point (8 atoms, 5×5×5 k-mesh): 5 s on 4 vCPUs (AMD EPYC).", "Our DFT code, HSE06 single point with band energies (8 atoms, 75 k-points, bands at 2 k-points): 18 s on 16 vCPUs (AMD EPYC).", "Our DFT code, r²SCAN single point with band energies (8 atoms, 6×6×6 k-mesh, bands at 4 k-points): 6 s on 4 vCPUs (AMD EPYC).", "Our DFT code, r²SCAN DFPT Γ-point phonons, permittivity and Born charges with their ground state (8 atoms, 5×5×5 k-mesh, further k-points of its own for the field's response): 35 s on 4 vCPUs (AMD EPYC).", "pydefect, finite-size charge corrections, 14 runs: 2 to 3 s each on 4 vCPUs (Intel Xeon), summing to 32 s.", "Its runs, timed or not, include those on the perfect crystal, and any on an element, but not those behind its hull of competing phases."]}}